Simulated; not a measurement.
{"series": "AlN with 12 Mg on cation sites and 12 X on cation sites, in a cell of 48 formula units, stress-free", "what_changes": "the element X", "about": "These values are gathered from the members' own records, and the series may have further members that aren't given here. A pair of members is compared in the methods that have both. The methods disagree on it if two put it in opposite orders, each by more than any stated margin, and it's otherwise too close to tell if one is within that margin. Signs are counted likewise. A percentage is null where the mean size is within the margin. Agreement between methods doesn't show that they're right.", "quantities": [{"quantity": "the rock salt phase's energy over the wurtzite phase's, in meV per formula unit", "methods_and_checks": ["DFT, from structures that the learned potential PET-MAD proposed. Each semilocal functional has its own relaxations, and any other method is a single point on those of r²SCAN+rVV10. Rock salt's cations are always quasi-random. The nearest checks against measurements follow, for r²SCAN+rVV10. The dopant's share past which rock salt is lower than wurtzite, against where it first appears in films: 33% off on 4 values (mark 25%). This missed our marks. It's 49% against 35 to 40% in AlScN, 37% against 58% in ZnMgO, and 19% against 30% in AlCrN."], "members": [{"member": "Ti", "r²SCAN+rVV10": 7.0, "r²SCAN": 53.5, "PBEsol": -49.8, "LDA": -83.7, "HSE06": 26.6}, {"member": "Zr", "r²SCAN+rVV10": 47.8, "r²SCAN": 91.1, "PBEsol": -17.5, "LDA": -36.3, "HSE06": 53.7}, {"member": "Hf", "r²SCAN+rVV10": 12.1, "r²SCAN": 58.0, "PBEsol": -43.3, "LDA": -62.8, "HSE06": 25.7}, {"member": "Si", "r²SCAN+rVV10": 336.2, "r²SCAN": 378.4, "PBEsol": 238.4, "LDA": 218.7, "HSE06": 332.2}, {"member": "Ge", "r²SCAN+rVV10": 334.6, "r²SCAN": 380.0, "PBEsol": 260.2, "LDA": 245.2, "HSE06": 355.0}, {"member": "Sn", "r²SCAN+rVV10": 231.5, "r²SCAN": 277.7, "PBEsol": 185.0, "LDA": 172.6, "HSE06": 259.9}], "agreement": {"margin": 2.0, "all methods": {"on_each_member's_sign": {"agree": 3, "disagree": 3}, "on_each_pair's_order": {"agree": 13, "disagree": 0, "too_close_to_tell": 2}}, "r²SCAN against r²SCAN+rVV10": {"on_each_member's_sign": {"agree": 6, "disagree": 0}, "on_each_pair's_order": {"agree": 14, "disagree": 0, "too_close_to_tell": 1}, "mean_difference": 44.9, "mean_absolute_difference_as_percent_of_the_mean_size": 27.8, "mean_absolute_difference_in_changes_between_members_as_percent_of_their_mean_size": 1.1}, "PBEsol against r²SCAN+rVV10": {"on_each_member's_sign": {"agree": 3, "disagree": 3}, "on_each_pair's_order": {"agree": 14, "disagree": 0, "too_close_to_tell": 1}, "mean_difference": -66.0, "mean_absolute_difference_as_percent_of_the_mean_size": 40.9, "mean_absolute_difference_in_changes_between_members_as_percent_of_their_mean_size": 11.5}, "LDA against r²SCAN+rVV10": {"on_each_member's_sign": {"agree": 3, "disagree": 3}, "on_each_pair's_order": {"agree": 14, "disagree": 0, "too_close_to_tell": 1}, "mean_difference": -85.9, "mean_absolute_difference_as_percent_of_the_mean_size": 53.2, "mean_absolute_difference_in_changes_between_members_as_percent_of_their_mean_size": 12.4}, "HSE06 against r²SCAN+rVV10": {"on_each_member's_sign": {"agree": 6, "disagree": 0}, "on_each_pair's_order": {"agree": 13, "disagree": 0, "too_close_to_tell": 2}, "mean_difference": 14.0, "mean_absolute_difference_as_percent_of_the_mean_size": 9.5, "mean_absolute_difference_in_changes_between_members_as_percent_of_their_mean_size": 7.6}}}, {"quantity": "the wurtzite phase's gap, in eV", "methods_and_checks": ["DFT, from structures that the learned potential PET-MAD proposed. Each semilocal functional has its own relaxations, and any other method is a single point on those of r²SCAN+rVV10. The gap counts a defect's level. The nearest checks against measurements follow. The HSE06 gap, against AlScN, AlBN, AlYN and ZnMgO films: 12% off on 13 values (mark 10%); the changes are 39% off; 7 of 8 go the right way. This missed our marks."], "members": [{"member": "Ti", "r²SCAN+rVV10": 1.65, "r²SCAN": 1.66, "PBEsol": 1.43, "LDA": 1.41, "HSE06": 2.5}, {"member": "Zr", "r²SCAN+rVV10": 2.13, "r²SCAN": 2.15, "PBEsol": 1.77, "LDA": 1.69, "HSE06": 2.87}, {"member": "Hf", "r²SCAN+rVV10": 2.34, "r²SCAN": 2.36, "PBEsol": 1.94, "LDA": 1.88, "HSE06": 3.08}, {"member": "Si", "r²SCAN+rVV10": 3.37, "r²SCAN": 3.37, "PBEsol": 2.74, "LDA": 2.98, "HSE06": 4.17}, {"member": "Ge", "r²SCAN+rVV10": 2.23, "r²SCAN": 2.22, "PBEsol": 1.72, "LDA": 1.91, "HSE06": 3.09}, {"member": "Sn", "r²SCAN+rVV10": 1.29, "r²SCAN": 1.3, "PBEsol": 0.88, "LDA": 1.01, "HSE06": 2.06}], "agreement": {"margin": 0.03, "all methods": {"on_each_member's_sign": {"agree": 6, "disagree": 0}, "on_each_pair's_order": {"agree": 13, "disagree": 1, "too_close_to_tell": 1}}, "r²SCAN against r²SCAN+rVV10": {"on_each_member's_sign": {"agree": 6, "disagree": 0}, "on_each_pair's_order": {"agree": 15, "disagree": 0}, "mean_difference": 0.00833, "mean_absolute_difference_as_percent_of_the_mean_size": 0.5, "mean_absolute_difference_in_changes_between_members_as_percent_of_their_mean_size": 1.7}, "PBEsol against r²SCAN+rVV10": {"on_each_member's_sign": {"agree": 6, "disagree": 0}, "on_each_pair's_order": {"agree": 14, "disagree": 1}, "mean_difference": -0.422, "mean_absolute_difference_as_percent_of_the_mean_size": 19.4, "mean_absolute_difference_in_changes_between_members_as_percent_of_their_mean_size": 20.0}, "LDA against r²SCAN+rVV10": {"on_each_member's_sign": {"agree": 6, "disagree": 0}, "on_each_pair's_order": {"agree": 14, "disagree": 0, "too_close_to_tell": 1}, "mean_difference": -0.355, "mean_absolute_difference_as_percent_of_the_mean_size": 16.4, "mean_absolute_difference_in_changes_between_members_as_percent_of_their_mean_size": 13.1}, "HSE06 against r²SCAN+rVV10": {"on_each_member's_sign": {"agree": 6, "disagree": 0}, "on_each_pair's_order": {"agree": 14, "disagree": 0, "too_close_to_tell": 1}, "mean_difference": 0.793, "mean_absolute_difference_as_percent_of_the_mean_size": 36.6, "mean_absolute_difference_in_changes_between_members_as_percent_of_their_mean_size": 7.6}}}, {"quantity": "the barrier to uniform reversal by the layered hexagonal structure, in meV per formula unit", "methods_and_checks": ["DFT, from structures that the learned potential PET-MAD proposed. Each semilocal functional has its own relaxations, and any other method is a single point on those of r²SCAN+rVV10. A barrier is its top over the starting state, so it leaves out the larger climb from any lower structure on the way. Barriers have no measured values. The nearest checks against measurements follow, for r²SCAN+rVV10. The steepest slope of a uniform reversal's energy against its polarisation, in stress-free cells, against alloy films' coercive fields: 4.0 times as large on 9 values (mark 50%). This missed our marks. In clamped AlScN it's 6 times. Films switch by nuclei and moving walls. That slope's relative changes, against those of coercive fields: the changes are 39% off; 12 of 14 go the right way. This met our marks."], "members": [{"member": "Ti", "note": "Its own record lists a doubt. The free path reaches the same state as the route by the layered hexagonal structure over a lower top whose rows are also in step, so that band's barrier may be only an upper bound. The rest of the free path needn't be uniform, though.", "r²SCAN": 50.4, "PBEsol": 27.4, "LDA": 20.1, "HSE06": 47.4}, {"member": "Zr", "r²SCAN+rVV10": 46.5, "r²SCAN": 54.5, "PBEsol": 23.3, "LDA": 18.9, "HSE06": 43.5}, {"member": "Hf", "r²SCAN+rVV10": 37.3, "r²SCAN": 45.6, "PBEsol": 19.6, "LDA": 14.6, "HSE06": 38.0}, {"member": "Si", "r²SCAN+rVV10": 268.5, "r²SCAN": 278.8, "PBEsol": 229.0, "LDA": 224.3, "HSE06": 267.8}, {"member": "Ge", "r²SCAN+rVV10": 265.3, "r²SCAN": 276.1, "PBEsol": 232.5, "LDA": 230.9, "HSE06": 269.2}, {"member": "Sn", "r²SCAN+rVV10": 203.0, "r²SCAN": 213.2, "PBEsol": 182.1, "LDA": 181.5, "HSE06": 209.0}]}, {"quantity": "the barrier on the lowest free path found, in meV per formula unit", "methods_and_checks": ["DFT, from structures that the learned potential PET-MAD proposed. Each semilocal functional has its own relaxations, and any other method is a single point on those of r²SCAN+rVV10. A barrier is its top over the starting state, so it leaves out the larger climb from any lower structure on the way. On a free path the rows of atoms needn't reverse in step, so its barrier depends on the cell's size. The main method is r²SCAN+rVV10. The other methods have only the saddle that is highest in the main one. Barriers have no measured values. The nearest checks against measurements follow, for r²SCAN+rVV10. The steepest slope of a uniform reversal's energy against its polarisation, in stress-free cells, against alloy films' coercive fields: 4.0 times as large on 9 values (mark 50%). This missed our marks. In clamped AlScN it's 6 times. Films switch by nuclei and moving walls. That slope's relative changes, against those of coercive fields: the changes are 39% off; 12 of 14 go the right way. This met our marks."], "members": [{"member": "Ti", "note": "Its rows are in step at its top.", "r²SCAN+rVV10": 37.2, "r²SCAN": 45.0, "PBEsol": 23.6, "LDA": 16.7, "HSE06": 42.0}, {"member": "Zr", "note": "Its own record lists a doubt. In PBEsol and LDA no saddle was found near the free path's top, so it has no value there.", "r²SCAN+rVV10": 38.3, "r²SCAN": 46.1, "HSE06": 35.4}, {"member": "Hf", "note": "Its own record lists a doubt. In PBEsol and LDA no saddle was found near the free path's top, so it has no value there.", "r²SCAN+rVV10": 28.8, "r²SCAN": 38.9, "HSE06": 28.7}, {"member": "Si", "r²SCAN+rVV10": 94.9, "r²SCAN": 91.7, "PBEsol": 91.8, "LDA": 94.8, "HSE06": 92.0}, {"member": "Ge", "r²SCAN+rVV10": 93.4, "r²SCAN": 90.2, "PBEsol": 89.5, "LDA": 92.6, "HSE06": 88.8}, {"member": "Sn", "r²SCAN+rVV10": 82.5, "r²SCAN": 78.8, "PBEsol": 79.1, "LDA": 82.0, "HSE06": 77.1}], "agreement": {"margin": 2.0, "all methods": {"on_each_member's_sign": {"agree": 6, "disagree": 0}, "on_each_pair's_order": {"agree": 13, "disagree": 0, "too_close_to_tell": 2}}, "r²SCAN against r²SCAN+rVV10": {"on_each_member's_sign": {"agree": 6, "disagree": 0}, "on_each_pair's_order": {"agree": 13, "disagree": 0, "too_close_to_tell": 2}, "mean_difference": 2.6, "mean_absolute_difference_as_percent_of_the_mean_size": 9.5, "mean_absolute_difference_in_changes_between_members_as_percent_of_their_mean_size": 20.8}, "HSE06 against r²SCAN+rVV10": {"on_each_member's_sign": {"agree": 6, "disagree": 0}, "on_each_pair's_order": {"agree": 13, "disagree": 0, "too_close_to_tell": 2}, "mean_difference": -1.85, "mean_absolute_difference_as_percent_of_the_mean_size": 5.5, "mean_absolute_difference_in_changes_between_members_as_percent_of_their_mean_size": 11.9}, "PBEsol against r²SCAN+rVV10": {"on_each_member's_sign": {"agree": 4, "disagree": 0}, "on_each_pair's_order": {"agree": 5, "disagree": 0, "too_close_to_tell": 1}, "mean_difference": -6.0, "mean_absolute_difference_as_percent_of_the_mean_size": 7.8, "mean_absolute_difference_in_changes_between_members_as_percent_of_their_mean_size": 17.4}, "LDA against r²SCAN+rVV10": {"on_each_member's_sign": {"agree": 4, "disagree": 0}, "on_each_pair's_order": {"agree": 5, "disagree": 0, "too_close_to_tell": 1}, "mean_difference": -5.48, "mean_absolute_difference_as_percent_of_the_mean_size": 7.1, "mean_absolute_difference_in_changes_between_members_as_percent_of_their_mean_size": 33.4}}}, {"quantity": "the polarisation that reverses by the layered hexagonal structure, in μC/cm²", "methods_and_checks": ["DFT, from structures that the learned potential PET-MAD proposed. Each semilocal functional has its own relaxations, and any other method is a single point on those of r²SCAN+rVV10. The nearest checks against measurements follow, for r²SCAN+rVV10. The polarisation, against the remanent one of AlScN, AlBN, AlYN, AlGdN, GaScN and ZnMgO films: 7% off on 15 values (mark 10%); the changes are 37% off; 6 of 6 go the right way. This met our marks."], "members": [{"member": "Ti", "r²SCAN+rVV10": 115.0, "r²SCAN": 115.4, "PBEsol": 113.2, "LDA": 113.9}, {"member": "Zr", "r²SCAN+rVV10": 99.2, "r²SCAN": 100.4, "PBEsol": 95.3, "LDA": 94.2}, {"member": "Hf", "r²SCAN+rVV10": 101.1, "r²SCAN": 102.6, "PBEsol": 98.0, "LDA": 96.8}, {"member": "Si", "r²SCAN+rVV10": 133.4, "r²SCAN": 133.1, "PBEsol": 132.3, "LDA": 134.5}, {"member": "Ge", "r²SCAN+rVV10": 130.6, "r²SCAN": 130.3, "PBEsol": 129.6, "LDA": 131.9}, {"member": "Sn", "r²SCAN+rVV10": 121.3, "r²SCAN": 121.1, "PBEsol": 120.8, "LDA": 122.9}], "agreement": {"margin": 0.3, "all methods": {"on_each_member's_sign": {"agree": 6, "disagree": 0}, "on_each_pair's_order": {"agree": 15, "disagree": 0}}, "r²SCAN against r²SCAN+rVV10": {"on_each_member's_sign": {"agree": 6, "disagree": 0}, "on_each_pair's_order": {"agree": 15, "disagree": 0}, "mean_difference": 0.383, "mean_absolute_difference_as_percent_of_the_mean_size": 0.6, "mean_absolute_difference_in_changes_between_members_as_percent_of_their_mean_size": 5.3}, "PBEsol against r²SCAN+rVV10": {"on_each_member's_sign": {"agree": 6, "disagree": 0}, "on_each_pair's_order": {"agree": 15, "disagree": 0}, "mean_difference": -1.9, "mean_absolute_difference_as_percent_of_the_mean_size": 1.6, "mean_absolute_difference_in_changes_between_members_as_percent_of_their_mean_size": 9.0}, "LDA against r²SCAN+rVV10": {"on_each_member's_sign": {"agree": 6, "disagree": 0}, "on_each_pair's_order": {"agree": 15, "disagree": 0}, "mean_difference": -1.07, "mean_absolute_difference_as_percent_of_the_mean_size": 2.1, "mean_absolute_difference_in_changes_between_members_as_percent_of_their_mean_size": 19.6}}}]}